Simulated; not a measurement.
{"material": "amorphous Si₆₅Mg₃₅ oxynitride with 56% N", "nominal_atomic_percent": {"Mg": 15.29, "N": 31.54, "O": 24.78, "Si": 28.4}, "how_its_cells_were_made": "The learned potential PET-MAD-S 1.6 cooled 6 melts of about 99 atoms (starting temperature 3800 to 4000 K) at 83 to 87 K/ps, with its pressure corrected to DFT's, to 45% of their starting temperature, and then to 300 K in a few ps. VASP, in r²SCAN+rVV10 without spin, then relaxed each glass's atoms and volume at 0 K. Springs kept the hot anions from pairing. So fast a quench leaves more disorder than a real glass has, and the composition may really crystallise or unmix.", "cell": "Number 4 of 6. One cell's values scatter about the glass's.", "atoms_in_the_cell": {"Mg": 15, "N": 30, "O": 24, "Si": 27}, "structure": {"method": "A learned potential's quench, last relaxed in r²SCAN+rVV10 by our DFT code.", "cubic_cell_side_angstrom": 10.337, "positions_angstrom": {"Mg": [[8.6, 0.97, 1.52], [6.68, 5.32, 4.23], [5.04, 6.59, 7.18], [0.49, 9.99, 5.15], [0.91, 1.21, 2.44], [2.88, 1.46, 5.03], [7.93, 6.21, 9.3], [7.42, 6.27, 1.77], [5.02, 5.24, 1.06], [1.68, 7.99, 7.7], [0.01, 4.93, 8.76], [5.39, 0.43, 6.21], [2.72, 4.34, 9.56], [7.22, 9.25, 4.44], [1.94, 7.9, 3.36]], "N": [[4.91, 5.17, 5.74], [3.5, 4.63, 3.11], [0.16, 7.06, 2.5], [10.07, 5.95, 5.11], [8.82, 2.76, 5.94], [0.45, 0.88, 0.41], [3.71, 7.3, 4.36], [9.89, 1.62, 8.22], [4.43, 0.8, 7.96], [5.63, 6.18, 2.7], [2.16, 4.86, 5.09], [0.24, 8.58, 0.65], [1.95, 6.42, 0.03], [6.5, 7.31, 8.37], [8.48, 9.42, 2.52], [4.11, 1.29, 0.07], [9.22, 2.09, 3.13], [4.58, 2.4, 5.3], [0.52, 4.35, 2.77], [7.1, 7.9, 0.64], [8.48, 4.99, 2.83], [5.75, 8.99, 2.96], [8.94, 2.94, 0.56], [4.08, 3.62, 8.1], [5.2, 2.26, 2.43], [6.25, 2.5, 9.88], [8.33, 4.25, 8.5], [2.39, 2.35, 3.1], [2.65, 9.17, 9.76], [6.89, 0.96, 4.56]], "O": [[6.92, 3.36, 4.16], [3.61, 7.89, 7.08], [6.93, 4.99, 0.28], [4.52, 6.9, 10.13], [1.63, 8.48, 5.58], [3.39, 7.93, 1.89], [8.71, 7.5, 7.06], [6.51, 9.06, 6.33], [6.75, 0.4, 1.14], [8.1, 9.64, 8.46], [0.98, 3.48, 9.65], [0.76, 9.63, 3.17], [7.8, 7.27, 4.54], [9.63, 6.09, 10.23], [3.73, 9.98, 5.22], [7.7, 5.26, 6.1], [0.55, 3.86, 6.97], [1.03, 1.5, 5.75], [9.32, 10.11, 6.25], [0.44, 9.47, 8.45], [5.24, 9.32, 9.77], [3.74, 3.8, 0.75], [6.38, 3.17, 6.98], [1.07, 6.15, 7.49]], "Si": [[7.4, 8.48, 7.51], [8.12, 2.17, 4.48], [0.99, 9.74, 10.03], [0.46, 6.87, 0.68], [10.3, 2.35, 6.67], [9.93, 5.68, 3.39], [10.3, 2.25, 9.83], [5.75, 2.16, 4.09], [5.59, 1.56, 0.88], [3.73, 5.51, 4.58], [4.73, 2.22, 8.92], [5.89, 7.88, 9.84], [7.84, 3.82, 6.93], [4.01, 10.28, 9.36], [4.82, 7.61, 2.96], [4.84, 3.61, 6.52], [3.09, 7.64, 0.29], [0.93, 5.26, 6.15], [3.29, 8.48, 5.6], [9.32, 3.59, 2.27], [9.97, 8.76, 2.25], [8.61, 6.58, 5.72], [1.96, 3.98, 3.57], [3.73, 3.14, 2.25], [7.57, 3.61, 9.93], [6.93, 9.16, 1.79], [9.45, 10.32, 7.83]]}}, "density": {"method": "The volume that VASP's r²SCAN+rVV10 gave after the learned potential's quench.", "known_error": "It was 4% from the measured density (root mean square) in 45 oxide glasses and dense films.", "g_per_cm3": 2.9}, "thermal_conductivity": {"method": "Calculated by the harmonic theory of Allen and Feldman, in r²SCAN+rVV10 without spin, by our plane-wave PAW DFT code. That relaxed the cell's atoms again at its volume, to 0.003 eV/Å, and found its force constants by perturbation theory, at 500 eV and Γ. They were interpolated to 4×4×4 wavevectors, with the long-ranged forces of the Born charges. A mode's diffusivity sums its couplings to the others by the heat flux, and we gave that sum's delta function a Gaussian's standard deviation of 1.6 meV, which is four spacings of the lower half of the modes. The modes have Bose–Einstein statistics, and the structure is frozen at every temperature. Anharmonicity, the long free paths of sound waves, any electrons' heat and a film's interfaces are left out.", "known_error": "It usually reads low, and it failed its check on films. For about 55 bulk oxide glasses at room temperature, it gave a median 0.8 of the measured value, and 0.65 to 1.1 for eight in ten. About a quarter of those were measured as diffusivities, which we multiplied by our own heat capacities. For 19 oxide and nitride films the median was 0.8 too, but that range was 0.5 to 1.6, and it predicted the changes between one laboratory's films no better than assuming none. In–Zn and In–Ga–Zn oxides read 0.45 to 0.75, and no oxide of Hf or Zr could be checked. Other temperatures are nearly unchecked, and the cold values can be much lower still, as Si₃N₄'s was at 100 K.", "cautions": ["Some of these results are doubtful; see the notes after them."], "at_300_k_w_per_m_k": 1.23, "along_x_y_and_z_at_300_k_w_per_m_k": [1.25, 1.26, 1.18], "by_temperature_w_per_m_k": {"100 K": 0.501, "150 K": 0.778, "200 K": 0.979, "250 K": 1.12, "300 K": 1.23, "400 K": 1.37, "500 K": 1.45, "600 K": 1.51}, "notes_on_the_results": {"cautions": ["In this cell, halving or doubling the Gaussian changes the value at 100 K by 13%."]}}, "dielectric_response": {"method": "Perturbation theory in r²SCAN+rVV10 by our DFT code, on a shifted 2×2×2 mesh, with the ions' part from the harmonic modes at Γ. One soft mode can dominate that part in a cell.", "known_error": "These weren't themselves checked against measurements. In 356 oxide cells both constants were a median 2% above those of a method in VASP, whose static constant erred by about 25% against measured oxides. That one was 1.6 to 1.8 times too high for five of nine films with much La or Zr, and only 0.4 to 0.6 of the four highest measured constants, those of Nb₂O₅, SrTa₂O₆, LaLuO₃ and a bismuth borate.", "electronic_dielectric_constant": 3.35, "static_dielectric_constant": 9.11, "mean_born_charges_e": {"Mg": 2.08, "N": -2.25, "O": -1.92, "Si": 3.06}}, "run_times": ["r²SCAN+rVV10 relaxation, perturbation theory with a field and Allen–Feldman sums in our DFT code (96 atoms): 315 s on 16 vCPUs (AMD EPYC)."]}